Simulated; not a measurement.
{"formula": "Sr2Cu4Ga3Sn", "space_group": "P-4m2", "property": "electric field gradients and quadrupole couplings", "method": {"name": "r²SCAN", "program": "dft", "known_error": "In our tests on 74 crystals, 83 quadrupole couplings of various elements lay typically 10% from the measured ones, and within 25% four times in five, though small ones can be far off."}, "notes": ["The gradients are for atoms at rest. Vzz is the tensor's principal value of largest size. A coupling is the size of eQVzz/h, for the isotope's tabulated quadrupole moment Q (Stone, IAEA, INDC(NDS)-0833, 2021). A site's number counts its element's sites in the structure's order.", "Spin–orbit coupling is left out, which can move the gradients at and beside Sn. In our tests it moved some heavy elements' by next to nothing, and Bi's in Bi₂Se₃ by over half."], "caution": "Some of these results are doubtful; see the notes after them.", "values": {"sites": {"Sr": {"Vzz_1e21_V_per_m2": 1.17, "asymmetry": 0.52, "isotope": "87Sr", "quadrupole_coupling_size_MHz": 8.62, "highest_NQR_line_MHz": 1.4}, "Cu1": {"Vzz_1e21_V_per_m2": 2.46, "asymmetry": 0.0, "Vzz_axis": "along c", "isotope": "63Cu", "quadrupole_coupling_size_MHz": 13.1, "highest_NQR_line_MHz": 6.55}, "Cu2": {"Vzz_1e21_V_per_m2": 2.61, "asymmetry": 0.0, "Vzz_axis": "along c", "isotope": "63Cu", "quadrupole_coupling_size_MHz": 13.9, "highest_NQR_line_MHz": 6.94}, "Cu3": {"Vzz_1e21_V_per_m2": 1.2, "asymmetry": 0.49, "Vzz_axis": "at right angles to c", "isotope": "63Cu", "quadrupole_coupling_size_MHz": 6.37, "highest_NQR_line_MHz": 3.31}, "Ga1": {"Vzz_1e21_V_per_m2": -6.04, "asymmetry": 0.0, "isotope": "69Ga", "quadrupole_coupling_size_MHz": 25.0, "highest_NQR_line_MHz": 12.5}, "Ga2": {"Vzz_1e21_V_per_m2": 0.24, "asymmetry": 0.97, "isotope": "69Ga", "quadrupole_coupling_size_MHz": 1.01, "highest_NQR_line_MHz": 0.578}, "Sn": {"Vzz_1e21_V_per_m2": -14.5, "asymmetry": 0.0}}}, "structure": {"cell": {"a": 4.346, "c": 10.336}, "sites": [["Sr", "2g", 0, 0.5, 0.2402], ["Cu", "1a", 0, 0, 0], ["Cu", "1b", 0.5, 0.5, 0], ["Cu", "2g", 0, 0.5, 0.6432], ["Ga", "1c", 0.5, 0.5, 0.5], ["Ga", "2g", 0, 0.5, 0.8876], ["Sn", "1d", 0, 0, 0.5]], "relaxed_in": "r²SCAN", "starting_structure": "a calculated one from the Alexandria database"}, "ground_state": {"method": "r²SCAN", "program": "dft", "energy_above_hull_meV_per_atom": 80, "magnetic_order": "none"}, "notes_on_the_results": {"notes": ["At Cu3, a coarser mesh of k-points changes the gradient by 11%.", "By Löwdin's projections, Cu1's d orbitals hold 9.71 electrons, and dxy + dx²−y² − (dxz + dyz)/2 − dz² is −0.02, with z along the axis of Vzz; Cu2's d orbitals hold 9.71 electrons, and dxy + dx²−y² − (dxz + dyz)/2 − dz² is −0.02, with z along the axis of Vzz; Cu3's d orbitals hold 9.72 electrons, and dxy + dx²−y² − (dxz + dyz)/2 − dz² is +0.01, with z along the axis of Vzz. These counts move charge from anions to cations, so they compare only between sites with like neighbours, and to about 0.03 electron. A positive imbalance makes Vzz more positive, but uneven p orbitals, which aren't counted, often outweigh it.", "At Sr, Ga1, Ga2 and Sn, a coarser mesh of k-points may change the gradient by up to a quarter, or by 0.04 × 10²¹ V/m² where it is small.", "Where the asymmetry is near 1, Vzz's sign and axis say little."]}, "run_times": {"this_property": ["r²SCAN single point with electric field gradients (10 atoms, 2,000 k-points): 36 s on 16 vCPUs (AMD EPYC).", "r²SCAN single point with electric field gradients (10 atoms, 968 k-points): 69 s on 4 vCPUs (AMD EPYC).", "r²SCAN single point (10 atoms, 432 k-points): 58 s on 4 vCPUs (AMD EPYC).", "Together these used 18 vCPU-minutes."]}}